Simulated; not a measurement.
{"formula": "CuZnV2O7", "space_group": "C2", "property": "lattice thermal conductivity", "of": {"temperature_K": 300}, "method": {"name": "the phonons' Boltzmann equation with three-phonon, four-phonon and isotope scattering but none by spins, and wave-like tunnelling between branches, on forces from r²SCAN", "program": "The DFT code, phono3py 4.13 and FourPhonon 1.3, with our own scripts for the force constants", "known_error": "In our test of r²SCAN near 300 K on 7 crystals with such strongly damped phonons, it was typically a factor of 1.4 from the measured value, and mostly too low. None of those was a metal or a magnet, or held hydrogen."}, "notes": ["The crystal is taken as perfectly ordered, and any mixing of its elements on one kind of site, as in a solid solution, would usually lower the conductivity, and greatly if their masses differ widely.", "The conductivity is a mean over directions, for the perfect lattice as it is at 0 K, whether or not that survives to this temperature.", "The force constants were fitted to the forces in 142 randomly displaced supercells, with Born charges found by perturbation theory with PBEsol+U, on the crystal as relaxed in that, with a U of 7 eV on Cu and 2.4 eV on V.", "The forces are those of the ferromagnetic state that was calculated, at 0 K. Heat that the spins carry is left out, and so is their scattering of phonons. That scattering would lower the lattice's part, above all where the spins are disordered. In our test at 300 K, MnF₂, MnO and MnTe, and NiO and Fe₂O₃ with a U, came out at 0.7 to 1.4 times their measured conductivities, but Cr₂O₃ at 3.4 times.", "The strongest bonds set the cubic forces' share, which says little of a loosely held atom.", "The carriers' medians are weighted by the heat that each mode carries, and that of the free path needn't be the product of the other two. These medians follow whichever modes still carry the heat, so more scattering can raise them.", "Branches are counted from the lowest at each wavevector.", "The phonons' mesh has 250 wavevectors, and a listed mode's share of the heat is that of all its equivalent wavevectors together. The modes nearest Γ also stand for the longer waves that the mesh misses, so their shares, and those of the lowest frequencies, depend on the mesh. The four-phonon rates are sampled at random, so the lifetime and share of a mode that is scattered mostly that way can be far off.", "Tunnelling between branches is in the conductivity, and is left out of the shares of the heat and of the medians.", "An element's sites are numbered in the order in which the structure lists them.", "The heat capacity and the diffusivity too are the vibrations' alone.", "Wavevectors q are in the reciprocal axes of the conventional cell.", "The remaining notes are on the crystal's structure and ground state.", "r²SCAN can choose the wrong magnetic order, or give one to a crystal that really has none."], "caution": "Some of these results are doubtful; see the notes after them.", "structure": {"cell": {"a": 7.597, "b": 8.092, "c": 10.089, "beta": 110.5}, "sites": [["Cu", "4c", 0.197, 0, 0.2369], ["Zn", "4c", 0.1636, 0.8539, 0.7289], ["V", "4c", 0.2254, 0.6544, 0.036], ["V", "4c", 0.2387, 0.1866, 0.5435], ["O", "2a", 0, 0.564, 0], ["O", "2b", 0, 0.2428, 0.5], ["O", "4c", 0.1209, 0.8399, 0.3532], ["O", "4c", 0.1133, 0.0309, 0.8508], ["O", "4c", 0.2376, 0.1809, 0.1246], ["O", "4c", 0.2146, 0.6602, 0.6097], ["O", "4c", 0.2239, 0.511, 0.367], ["O", "4c", 0.2717, 0.3368, 0.8885]], "relaxed_in": "r²SCAN", "starting_structure": "a calculated one from the Materials Project"}, "values": {"conductivity_W_per_m_K": 1.7, "conductivity_by_axis_W_per_m_K": {"a": 1.5, "b": 1.8, "c": 2.0}, "principal_conductivities_W_per_m_K": [1.4, 1.8, 2.0], "isotopically_pure_conductivity_W_per_m_K": 1.7, "conductivity_in_100_nm_grains_W_per_m_K": 1.5, "conductivity_by_axis_within_one_100_nm_grain_W_per_m_K": {"a": 1.3, "b": 1.6, "c": 1.8}, "frequency_below_which_heat_is_carried_in_100_nm_grains_cm-1": {"50%": 50, "90%": 267}, "percent_of_heat_by_the_lowest_three_branches_in_100_nm_grains": 64, "lattice_thermal_diffusivity_mm2_per_s": 0.75, "isochoric_heat_capacity_MJ_per_m3_K": 2.33, "heat_carriers": {"median_free_path_nm": 15, "median_speed_km_per_s": 2.3, "median_lifetime_ps": 5.9, "percent_of_heat_capacity_that_carries_half_the_heat": 0.52}, "frequency_below_which_heat_is_carried_cm-1": {"50%": 42, "90%": 222}, "percent_of_heat_by_frequency_cm-1": {"0 to 50": 60, "50 to 100": 16, "100 to 150": 8, "150 to 200": 5, "200 to 250": 2, "250 to 300": 3, "300 to 350": 1, "over 350": 5}, "percent_of_heat_by_branch": {"1": 30, "2": 33, "3": 8, "4": 1, "5": 1, "6": 1, "7 to 66": 26}, "modes_that_carry_the_most_heat": [{"branch": 2, "at": "q = (0, 1/5, 0)", "equivalent_wavevectors": 2, "frequency_cm-1": 30, "speed_km_per_s": 3.6, "lifetime_ps": 18, "percent_of_heat": 4.2}, {"branch": 1, "at": "q = (0, 0, 1/5)", "equivalent_wavevectors": 2, "frequency_cm-1": 17, "speed_km_per_s": 2.8, "lifetime_ps": 35, "percent_of_heat": 4.0}, {"branch": 2, "at": "q = (0, 0, 1/5)", "equivalent_wavevectors": 2, "frequency_cm-1": 26, "speed_km_per_s": 3.5, "lifetime_ps": 20, "percent_of_heat": 3.7}, {"branch": 2, "at": "q = (1/5, 0, 0)", "equivalent_wavevectors": 2, "frequency_cm-1": 23, "speed_km_per_s": 2.3, "lifetime_ps": 35, "percent_of_heat": 3.5}, {"branch": 2, "at": "q = (1/5, 1/5, −1/5)", "equivalent_wavevectors": 4, "frequency_cm-1": 39, "speed_km_per_s": 3.0, "lifetime_ps": 12, "percent_of_heat": 3.4}, {"branch": 2, "at": "q = (1/5, 0, −1/5)", "equivalent_wavevectors": 2, "frequency_cm-1": 28, "speed_km_per_s": 3.2, "lifetime_ps": 17, "percent_of_heat": 3.3}, {"branch": 2, "at": "q = (0, 1/5, 1/5)", "equivalent_wavevectors": 4, "frequency_cm-1": 33, "speed_km_per_s": 3.0, "lifetime_ps": 12, "percent_of_heat": 3.3}, {"branch": 2, "at": "q = (1/5, 1/5, 0)", "equivalent_wavevectors": 4, "frequency_cm-1": 36, "speed_km_per_s": 3.2, "lifetime_ps": 9.4, "percent_of_heat": 3.0}], "heat_capacity_weighted_anharmonic_linewidth_percent_of_frequency": 4.2, "cubic_forces_at_classical_thermal_displacements_percent_of_harmonic": 16, "four_phonon_percent_of_heat_carrying_phonons_scattering": 31, "tunnelling_percent_of_conductivity": 33}, "ground_state": {"method": "r²SCAN", "program": "dft", "energy_above_hull_meV_per_atom": 3, "magnetic_order": "ferromagnetic"}, "notes_on_the_results": {"notes": ["The direction of the lowest principal value lies 8° from the normal to b and c.", "The conductivity would be 41% higher without four-phonon scattering, and unchanged in the relaxation-time approximation.", "Our own correction for the longest sound waves, which phono3py's mesh samples poorly, gives 12% of the conductivity.", "The grains' walls are taken to scatter every phonon. The conductivity in grains includes 0.57 W/(m K) of tunnelling, which was calculated again with the walls' scattering added to the modes' widths. The values by axis within one grain include tunnelling.", "Tunnelling isn't calculated again for the mean values without four-phonon scattering and with one isotope of each element, but is held at 0.57 W/(m K).", "By the fitted force constants, the lowest optical mode at Γ is 67 cm⁻¹, with 72% of its kinetic energy on O (18% on O2 and 18% on O8) and 19% on V (16% on V2); and the lowest mode of the waves that double the cell, at q = (0, 0, 1/2), is 43 cm⁻¹, moving the atoms mostly along a, with 32% of its kinetic energy on O, 27% on V (26% on V2), 27% on Zn and 14% on Cu. A mode can be low because its atoms are heavy, so these shares needn't show which atom is held most loosely.", "At 300 K its phonons are strongly damped. Heat then also shifts their frequencies, which is left out, and can change the value by a third or more.", "A separate calculation of its harmonic spectrum, by frozen waves, found no imaginary mode at its own wavevectors.", "The remaining notes are on the crystal's structure and ground state.", "Without a U, the gap in r²SCAN of a compound with moments on an open d shell can be several times too narrow."]}, "run_times": {"this_property": ["Drawing of randomly displaced supercells: 3 s on 4 vCPUs (AMD EPYC).", "r²SCAN single point, 146 runs (spin-polarised): from 17 s (66 atoms, 6 k-points) to 3.4 min (110 atoms, 12 k-points) on 16 vCPUs, summing to 2.4 h.", "PBEsol+U single point, 4 runs (22 atoms, spin-polarised): from 15 s (24 k-points, light settings) to 33 s (30 k-points) on 4 vCPUs (Intel Xeon), summing to 94 s.", "PBEsol+U single point (22 atoms, 144 k-points, spin-polarised): 31 s on 16 vCPUs (Intel Xeon).", "PBEsol+U search for the lowest filling of the orbitals, 2 runs (22 atoms, 9 k-points, spin-polarised, light settings): 18 to 46 s each on 4 vCPUs (Intel Xeon).", "PBEsol+U relaxation (22 atoms, 30 k-points, spin-polarised, 7 steps): 34 s on 16 vCPUs (Intel Xeon).", "PBEsol+U single point with band energies, 3 runs (22 atoms, 144 k-points, spin-polarised): from 31 s (bands at 10 k-points) to 53 s (bands at 94 k-points) on 16 vCPUs (Intel Xeon), summing to 2.0 min.", "PBEsol+U DFPT permittivity and Born charges with their ground state (22 atoms, 48 k-points, further k-points of its own for the field's response, spin-polarised): 2.3 min on 16 vCPUs (Intel Xeon).", "phono3py and FourPhonon, phonon Boltzmann transport with three-phonon scattering and randomly sampled four-phonon processes, after a fit of force constants to given forces (22 atoms, 250 three-phonon q-points): 13 min on 16 vCPUs (Intel Xeon).", "Together these used 43 vCPU-hours."]}}